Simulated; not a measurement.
{"formula": "La4GeTeS2", "space_group": "P2/m", "property": "plasma frequency and Fermi velocity", "method": {"name": "r²SCAN+rVV10", "program": "The DFT code and BoltzTraP2 26.3.1", "known_error": "In our tests on 28 metals, its plasma frequencies missed the measured ones by 13% in the median and were mostly too high, most of all in the magnets Fe and FeSn, at 1.7 and 2.6 times the measured."}, "notes": ["BoltzTraP2 interpolated the bands from 1808 irreducible k-points. The sums over the Fermi surface are at 300 K, without spin–orbit coupling. The plasma frequency is Drude's, unscreened. All electrons are taken to have one mean free path λ, which isn't calculated. Correlations that make electrons heavier are left out."], "structure": {"cell": {"a": 7.419, "b": 4.331, "c": 7.585, "beta": 109.36}, "sites": [["La", "2m", 0.2686, 0, 0.7708], ["La", "2n", 0.2577, 0.5, 0.2403], ["Ge", "1a", 0, 0, 0], ["Te", "1f", 0, 0.5, 0.5], ["S", "1e", 0.5, 0.5, 0], ["S", "1g", 0.5, 0, 0.5]], "relaxed_in": "r²SCAN+rVV10", "starting_structure": "a calculated one from the Alexandria database"}, "values": {"plasma_frequency_eV": 3.24, "rms_fermi_velocity_1e5_m_per_s": 5.4, "resistivity_times_mean_free_path_1e-16_ohm_m2": 26.7, "lowest_plasma_frequency_eV": 2.91, "highest_plasma_frequency_eV": 3.63, "resistivity_times_mean_free_path_along_best_axis_1e-16_ohm_m2": 22.4, "resistivity_times_mean_free_path_along_worst_axis_1e-16_ohm_m2": 32.3}, "ground_state": {"method": "r²SCAN+rVV10", "program": "dft", "energy_above_hull_meV_per_atom": 46, "magnetic_order": "none"}, "notes_on_the_results": {"notes": ["The plasma frequency is 3.63 eV at 6° from a, 3.13 along b and 2.91 at 6° from the normal to the ab plane, with a root mean square of 3.24. On their own k-mesh, these sums have 0.40 states per eV and atom at the Fermi level.", "The resistivity times λ is 22.4 × 10⁻¹⁶ Ω m² at 3° from a, 27.0 along b and 32.3 at 3° from the normal to the ab plane, with a harmonic mean of 26.7."]}, "run_times": {"this_property": ["r²SCAN+rVV10 single point with band energies, 7 runs (8 atoms, 224 k-points): from 13 s (bands at 100 k-points) to 43 s (bands at 1,808 k-points) on 16 vCPUs (AMD EPYC), summing to 2.5 min.", "BoltzTraP2, band interpolation and Boltzmann transport, 4 runs (8 atoms): from 3 s (3 bands, 100 irreducible k-points) to 15 s (3 bands, 1,808 irreducible k-points) on 4 vCPUs (AMD EPYC), summing to 26 s.", "Together these used 42 vCPU-minutes."]}}